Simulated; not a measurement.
{"formula": "C11H7ClFN3O", "space_group": "Cc", "property": "orbital make-up of the electronic states", "method": {"name": "r²SCAN+rVV10, with Löwdin's projections of the states", "program": "our DFT code", "known_error": "In our tests on 61 crystals, our DFT code and VASP agreed within 0.05 eV on a centre and 1 point on a share nine times in ten, but another choice of orbitals often changes a share by 10 to 60% of itself, and typically moves a centre by 0.1 eV, or by 0.3 for an early metal's d and 0.7 for a metal's p."}, "notes": ["Our DFT code projects the states on free atoms' orbitals, made orthogonal by Löwdin's method, and our own script averages over energy, so counts and shares are approximate.", "A shell's centre is the mean energy of the middle 80% of its filled states, over all its element's atoms, and its marks are the means around their 10% and 90% points. Its count includes its share of the bonds, so a formally empty shell has one too.", "Energies are from the valence-band top, and states are counted down to −12 eV. A shell may have gaps between its marks, so its centre is a mean and needn't be a level. Weight in a distant band can pull a mark far out, and the centre too.", "The shares of the highest filled and the lowest empty state are means over any states that are degenerate with them. Those within 0.3 eV can differ, since a flatter band nearby can outweigh that state.", "The rest of the states lies in shells that aren't named, such as most elements' outer s, or in no orbital, as between the atoms.", "The remaining notes are on the crystal's structure and ground state.", "In a crystal of molecules, the gap in r²SCAN+rVV10 was typically 35 to 45% narrower than by G₀W₀ in our tests."], "caution": "Some of these results are doubtful; see the notes after them.", "values": {"filled_shells": {"C 2p": {"electrons_per_atom": 2.6, "centre_eV": -5.41, "lower_mark_eV": -9.8, "upper_mark_eV": -1.1}, "H 1s": {"electrons_per_atom": 0.6, "centre_eV": -6.39, "lower_mark_eV": -10.1, "upper_mark_eV": -3.7}, "O 2p": {"electrons_per_atom": 4.6, "centre_eV": -3.3, "lower_mark_eV": -6.6, "upper_mark_eV": -0.8}, "N 2p": {"electrons_per_atom": 3.5, "centre_eV": -4.8, "lower_mark_eV": -10.0, "upper_mark_eV": -1.0}, "Cl 3p": {"electrons_per_atom": 5.0, "centre_eV": -3.57, "lower_mark_eV": -6.8, "upper_mark_eV": -1.8}, "F 2p": {"electrons_per_atom": 5.3, "centre_eV": -5.98, "lower_mark_eV": -9.0, "upper_mark_eV": -3.2}}, "shares_within_0.3_eV_of_the_valence_band_top_percent": {"C 2p": 62, "N 2p": 17, "O 2p": 8, "Cl 3p": 5, "F 2p": 5, "the rest": 1}, "shares_within_0.3_eV_of_the_conduction_band_bottom_percent": {"C 2p": 48, "N 2p": 40, "O 2p": 8, "the rest": 3}, "shares_of_the_highest_filled_state_percent": {"C 2p": 61, "Cl 3p": 13, "N 2p": 13, "O 2p": 8, "F 2p": 4, "the rest": 1}, "shares_of_the_lowest_empty_state_percent": {"C 2p": 63, "N 2p": 23, "O 2p": 11, "the rest": 3}}, "structure": {"cell": {"a": 18.571, "b": 3.741, "c": 14.762, "beta": 100.84}, "sites": [["C", "4a", 0, -0.0003, 0], ["C", "4a", 0.0082, 0.0204, 0.3487], ["C", "4a", 0.1623, 0.3999, 0.0653], ["C", "4a", 0.1696, 0.3388, 0.1587], ["C", "4a", 0.2175, 0.2773, 0.0222], ["C", "4a", 0.2294, 0.1641, 0.2092], ["C", "4a", 0.2794, 0.0965, 0.0699], ["C", "4a", 0.2841, 0.0427, 0.1647], ["C", "4a", 0.3954, 0.2007, 0.553], ["C", "4a", 0.4343, 0.3131, 0.4775], ["C", "4a", 0.4421, 0.3339, 0.3259], ["H", "4a", 0.0223, 0.0659, 0.5715], ["H", "4a", 0.0376, 0.1044, 0.2954], ["H", "4a", 0.1164, 0.4547, 0.5258], ["H", "4a", 0.2333, 0.1205, 0.2823], ["H", "4a", 0.3304, 0.1027, 0.7025], ["H", "4a", 0.32, 0.0032, 0.9512], ["H", "4a", 0.4198, 0.2699, 0.2546], ["O", "4a", 0.4208, 0.2657, 0.6341], ["N", "4a", 0.0369, 0.1053, 0.4356], ["N", "4a", 0.3315, 0.0262, 0.5209], ["N", "4a", 0.405, 0.2308, 0.3901], ["Cl", "4a", 0.2085, 0.3572, 0.9049], ["F", "4a", 0.1161, 0.4589, 0.2018]], "relaxed_in": "r²SCAN+rVV10", "starting_structure": "a measured one from the Crystallography Open Database"}, "ground_state": {"method": "r²SCAN+rVV10", "program": "our DFT code", "energy_above_hull_meV_per_atom": 317, "magnetic_order": "none"}, "notes_on_the_results": {"notes": ["What a shell has below the lowest energy that is counted, as in the 2s bands of N, O and F, is left out, so its count can be short. That limit may run through a band here, so the marks and centres of H 1s may depend on it."]}, "run_times": {"this_property": ["Our DFT code, r²SCAN+rVV10 single point with density of states (48 atoms, 147 k-points, 900-point k-mesh for the density of states): 6.2 min on 16 vCPUs (Intel Xeon)."]}}